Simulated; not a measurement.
{"formula": "Sn2MoO6", "space_group": "P321", "property": "electronic permittivity and Born charges", "method": {"name": "HSE06 perturbation theory, with the ions held, on the structure from r²SCAN+U (U = 2.7 eV on Mo)", "program": "dft", "known_error": "In our tests of HSE06 on 15 magnetic insulators, beside four in which it gave no value or didn't finish, the electronic permittivity was typically 6% from the measured one, and no crystal's mean error was much over 10%, except in two compounds of Eu, whose values were 20 and 51% too high, but no tested crystal had a moment on a 4d or 5d metal."}, "notes": ["The values leave out spin–orbit coupling.", "The remaining notes are on the crystal's structure and ground state.", "The gap in r²SCAN+U may be too narrow, but a U on Mo or W can also open a gap in a crystal that is really a metal.", "r²SCAN+U can choose the wrong magnetic order, or give one to a crystal that really has none."], "caution": "Some of these results are doubtful; see the notes after them.", "structure": {"cell": {"a": 8.951, "c": 4.589}, "sites": [["Sn", "3e", 0.3575, 0, 0], ["Sn", "3f", 0.6921, 0, 0.5], ["Mo", "1a", 0, 0, 0], ["Mo", "2d", "1/3", "2/3", 0.496], ["O", "6g", 0.0998, 0.2216, 0.2317], ["O", "6g", 0.1127, 0.5729, 0.2588], ["O", "6g", 0.2173, 0.4452, 0.7332]], "relaxed_in": "r²SCAN+U (U = 2.7 eV on Mo)", "starting_structure": "a calculated one from the Alexandria database"}, "values": {"electronic_permittivity": null, "refractive_index": null, "principal_refractive_indices": null, "birefringence": null, "reflectance_below_the_gap": null, "electronic_polarisability_Å3_per_formula_unit": null, "electronic_permittivity_tensor": null, "born_charges_e": null}, "ground_state": {"method": "r²SCAN+U", "program": "dft", "energy_above_hull_meV_per_atom": 88, "magnetic_order": "antiferromagnetic"}, "notes_on_the_results": {"notes": ["No permittivity is given. In HSE06 this magnet came out with no gap, or almost none. Its states weren't searched in that functional, so that needn't be the lowest.", "The remaining notes are on the crystal's structure and ground state.", "Another structure of this formula, one from Alexandria in space group P4_2/mnm, lies 71 meV per atom below the crystal."]}, "run_times": {"this_property": ["HSE06 single point (54 atoms, 9 k-points, spin-polarised): 14 min on 16 vCPUs (Intel Xeon)."]}}